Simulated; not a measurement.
{"formula": "CsCr3F9", "space_group": "P6/mmm", "property": "band gap", "method": {"name": "HSE06, without phonons or spin–orbit coupling", "program": "dft", "known_error": "In our tests HSE06 and r²SCAN disagreed on which magnets are half-metals, as on Co₂MnSi and Co₂FeSi, and we have no test of one spin's gap against measurement."}, "notes": ["HSE06 exaggerates a metal's splitting of the spins, and can make a half-metal of one that really has no such gap, or no moments.", "The calculation keeps the crystal's symmetry, so it could miss a gap that needs orbitals or charges to order, or atoms to pair.", "The remaining notes are on the crystal's structure and ground state.", "r²SCAN+U can choose the wrong magnetic order, or give one to a crystal that really has none."], "caution": "The crystal's structure or ground state is in some doubt; see the notes after the results.", "values": {"band_gap_eV": 0.0, "gap_of_one_spin_eV": 8.77, "sizes_of_the_largest_moments_within_atomic_spheres_μB": {"Cr": 2.73}}, "structure": {"cell": {"a": 7.428, "c": 3.952}, "sites": [["Cs", "1a", 0, 0, 0], ["Cr", "3g", 0.5, 0, 0.5], ["F", "3f", 0.5, 0, 0], ["F", "6m", 0.2042, 0.4084, 0.5]], "relaxed_in": "r²SCAN+U (U = 1 eV on Cr)", "starting_structure": "a calculated one from the Alexandria database"}, "ground_state": {"method": "r²SCAN+U", "program": "dft", "energy_above_hull_meV_per_atom": 0, "band_gap_eV": 0.0, "magnetic_order": "ferromagnetic"}, "notes_on_the_results": {"notes": ["It is a half-metal in HSE06: the minority spin has a gap of 8.77 eV, with the Fermi level about 6.3 eV above the gap's lower edge.", "In r²SCAN+U it is a half-metal too.", "The remaining notes are on the crystal's structure and ground state.", "The ground state's Fermi level lies about 0.7 eV above a gap of about 1.5 eV, with 1 electron between them for every 13 atoms.", "The crystal comes out as a metal with its U, which suits insulators: a U favours moments, and an order of charges or orbitals that would open a gap can be missed."]}, "run_times": {"this_property": ["HSE06 single point with band energies, 2 runs (13 atoms, 112 k-points, bands at 7 k-points, spin-polarised): 89 to 98 s each on 16 vCPUs (Intel Xeon).", "PBEsol+U single point, 2 runs (13 atoms, 16 k-points, spin-polarised): 7 to 9 s each on 4 vCPUs (Intel Xeon).", "PBEsol+U search for the lowest filling of the orbitals (13 atoms, 16 k-points, spin-polarised, light settings): 29 s on 4 vCPUs (Intel Xeon).", "Together these used 53 vCPU-minutes."]}}